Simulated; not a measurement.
{"formula": "RbKFe2Br8", "space_group": "P-1", "property": "refractive index and optical absorption", "method": {"name": "r²SCAN+U+rVV10 by independent particles, moved to HSE06's gap, without excitons, local fields, phonons or spin–orbit coupling", "program": "dft", "known_error": "We have no test on magnets, and in our tests on 54 other crystals with direct gaps over 1.2 eV, it missed the refractive index measured below the gap by 3% on average."}, "notes": ["In a magnet one shift for all transitions is crude, and those within an ion's own shell, which colour many such crystals, are missing.", "The onsets share the error of HSE06's gap. In our tests on 44 magnetic insulators of 3d metals, HSE06 missed the measured gap, mostly an edge of absorption, by 0.7 eV on average, and was usually too wide.", "The remaining notes are on the crystal's structure and ground state.", "In our tests on five chlorides and bromides, the gap in r²SCAN with a U was up to 1.5 eV too narrow.", "r²SCAN+U+rVV10 can choose the wrong magnetic order, or give one to a crystal that really has none."], "structure": {"cell": {"a": 6.239, "b": 6.582, "c": 11.13, "alpha": 89.71, "beta": 88.99, "gamma": 70.86}, "sites": [["Rb", "1a", 0, 0, 0], ["K", "1b", 0, 0, 0.5], ["Fe", "2i", 0.4767, 0.4191, 0.2543], ["Br", "2i", 0.1334, 0.6256, 0.7456], ["Br", "2i", 0.2662, 0.7895, 0.2553], ["Br", "2i", 0.4026, 0.2606, 0.4329], ["Br", "2i", 0.4101, 0.2627, 0.075]], "relaxed_in": "r²SCAN+U+rVV10 (U = 2.5 eV on Fe)", "starting_structure": "a calculated one from the Alexandria database"}, "values": {"refractive_index_at_long_wavelengths": 1.81, "electronic_permittivity": 3.29, "refractive_index_at_589_nm": 1.92, "refractive_index_at_589_nm_by_polarisation": {"at 28° from b": 1.89, "at 48° from a": 1.92, "at 22° from c": 1.93}, "birefringence_at_long_wavelengths": 0.032, "birefringence_at_589_nm": 0.041, "abbe_number": 8.2, "onset_of_direct_absorption_at_1_per_μm_eV": 3.09, "onset_above_band_gap_eV": 0.05, "onset_of_direct_absorption_at_10_per_μm_eV": 3.17, "direct_absorption_at_589_nm_per_μm": 0, "efficiency_of_an_ideal_solar_cell_0.5_μm_thick_by_direct_absorption_percent": 3.6}, "ground_state": {"method": "r²SCAN+U+rVV10", "program": "dft", "energy_above_hull_meV_per_atom": 31, "magnetic_order": "antiferromagnetic"}, "notes_on_the_results": {"notes": ["Every transition is moved up by 0.76 eV, which makes the least direct gap 3.05 eV, as in HSE06. That is also its band gap.", "The transition across r²SCAN+U+rVV10's least direct gap is weak: its Kane energy 2|p|²/m is 0.03 eV, as a mean over polarisations. The first transition at that point whose mean Kane energy is 1 eV or more lies 2.78 eV higher.", "The polarisations' onsets lie close together: their spread, from where one reaches 1 per μm to where all do, is 0.03 eV.", "Up to 10 eV, the mean ε₂, smoothed by 0.1 eV, has peaks of 3.7 at 3.4 eV, 1.7 at 5.4 eV and 2.3 at 6.4 eV.", "Sunlight (AM1.5G) offers 1.6 mA/cm² above the band gap of 3.05 eV, of which a film 500 nm thick on a mirror, with no reflection at its front, absorbs 1.4. With only the radiative loss of a perfect absorber with that gap, a film's efficiency would be 3.6%.", "The remaining notes are on the crystal's structure and ground state.", "The crystal's relaxation began in space group C2/m with 12 atoms in the primitive cell, and didn't keep that symmetry."]}, "run_times": {"this_property": ["HSE06 single point with band energies (24 atoms, 8 k-points, bands at 6 k-points, spin-polarised): 43 s on 32 vCPUs (AMD EPYC).", "r²SCAN+U+rVV10 single point with independent-particle optics (24 atoms, 64 k-points, 272 bands, k·p interpolation between the k-points, spin-polarised): 4.0 min on 16 vCPUs (Intel Xeon).", "r²SCAN+U+rVV10 single point with independent-particle optics (24 atoms, 64 k-points, 1 k-point for the optics, 69 empty bands, spin-polarised): 2.5 min on 16 vCPUs (Intel Xeon).", "Together these used 2.1 vCPU-hours."]}}